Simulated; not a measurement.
{"series": "Ions by the loss of NO from Fe(CO)ₙ(NO), in the gas", "what_changes": "the number of CO ligands, n", "about": "These values are gathered from the members' own records, and the series may have further members that aren't given here. A pair of members is compared in the methods that have both. The methods disagree on it if two put it in opposite orders, each by more than any stated margin, and it's otherwise too close to tell if one is within that margin. Signs are counted likewise. A percentage is null where the mean size is within the margin. Agreement between methods doesn't show that they're right.", "quantities": [{"quantity": "the threshold at 0 K of dissociative attachment, with the electron on what is lost, in eV", "methods_and_checks": ["A threshold is the least energy that an electron has to bring for the parts at rest, with no barrier or resonance calculated, and a negative one means that the step gives out energy. Single points in PySCF, in a triple-zeta basis with diffuse functions (quadruple zeta for CCSD(T)), on ωB97X-D3(BJ) structures, with a shared spin–orbit shift and, unless the value is vertical, zero-point energy. A member may never have been made. Each ion has the lowest form that any start reached. Other isomers weren't searched for, and may lie lower. Thresholds of attachment aren't checked against measurements."], "members": [{"member": "e⁻ + Fe(NO) → Fe + NO⁻", "note": "The methods disagree on the spin of Fe(NO): the doublet is lower in ωB97M-V, by up to 0.10 eV. The relaxed Fe(NO) is taken as the quartet in every method. In ωB97M-V, Fe(NO) is a mixture of spins (⟨S²⟩ is 5.19, against 3.75 for a pure quartet), and no energy is corrected for that.", "ωB97M-V": 0.69, "PBE0-D3(BJ)": 1.16, "r²SCAN-D4": 1.63, "B2GP-PLYP-D3(BJ)": 0.57, "CCSD(T)": 0.83}, {"member": "e⁻ + Fe(CO)(NO) → Fe(CO) + NO⁻", "note": "The methods disagree on the spin of Fe(CO): in CCSD(T) the triplet, at the anion's structure, is 0.06 eV below the relaxed quintet that is given, in electronic energy. The methods disagree on the spin of Fe(CO): the triplet is lower in ωB97M-V, by up to 0.18 eV. The relaxed Fe(CO) is taken as the quintet in every method. The double hybrid lies 0.66 eV outside the other functionals' range for this value. Either side may be wrong, as where one determinant describes a species badly. Its own record has more doubts.", "ωB97M-V": 2.18, "PBE0-D3(BJ)": 2.11, "r²SCAN-D4": 2.5, "B2GP-PLYP-D3(BJ)": 1.45, "CCSD(T)": 2.3}, {"member": "e⁻ + Fe(CO)2(NO) → Fe(CO)2 + NO⁻", "note": "The double hybrid lies 0.87 eV outside the other functionals' range for this value. Either side may be wrong, as where one determinant describes a species badly. In ωB97M-V, Fe(CO)2(NO) is a mixture of spins (⟨S²⟩ is 1.94, against 0.75 for a pure doublet), and no energy is corrected for that. Its own record has more doubts.", "ωB97M-V": 1.83, "PBE0-D3(BJ)": 2.02, "r²SCAN-D4": 2.7, "B2GP-PLYP-D3(BJ)": 0.96, "CCSD(T)": 2.03}], "agreement": {"margin": 0.05, "all methods": {"on_each_member's_sign": {"agree": 3, "disagree": 0}, "on_each_pair's_order": {"agree": 2, "disagree": 1}}, "PBE0-D3(BJ) against ωB97M-V": {"on_each_member's_sign": {"agree": 3, "disagree": 0}, "on_each_pair's_order": {"agree": 3, "disagree": 0}, "mean_difference": 0.197, "mean_absolute_difference_as_percent_of_the_mean_size": 15.5, "mean_absolute_difference_in_changes_between_members_as_percent_of_their_mean_size": 36.2}, "r²SCAN-D4 against ωB97M-V": {"on_each_member's_sign": {"agree": 3, "disagree": 0}, "on_each_pair's_order": {"agree": 2, "disagree": 1}, "mean_difference": 0.71, "mean_absolute_difference_as_percent_of_the_mean_size": 45.3, "mean_absolute_difference_in_changes_between_members_as_percent_of_their_mean_size": 41.6}, "B2GP-PLYP-D3(BJ) against ωB97M-V": {"on_each_member's_sign": {"agree": 3, "disagree": 0}, "on_each_pair's_order": {"agree": 3, "disagree": 0}, "mean_difference": -0.573, "mean_absolute_difference_as_percent_of_the_mean_size": 36.6, "mean_absolute_difference_in_changes_between_members_as_percent_of_their_mean_size": 50.3}, "CCSD(T) against ωB97M-V": {"on_each_member's_sign": {"agree": 3, "disagree": 0}, "on_each_pair's_order": {"agree": 3, "disagree": 0}, "mean_difference": 0.153, "mean_absolute_difference_as_percent_of_the_mean_size": 9.8, "mean_absolute_difference_in_changes_between_members_as_percent_of_their_mean_size": 5.4}}}, {"quantity": "the threshold at 0 K of dissociative ionisation, in eV", "methods_and_checks": ["A threshold is the least energy that an electron has to bring for the parts at rest, with no barrier or resonance calculated, and a negative one means that the step gives out energy. Single points in PySCF, in a triple-zeta basis with diffuse functions (quadruple zeta for CCSD(T)), on ωB97X-D3(BJ) structures, with a shared spin–orbit shift and, unless the value is vertical, zero-point energy. A member may never have been made. Each ion has the lowest form that any start reached. Other isomers weren't searched for, and may lie lower. The check that follows covers only the members that are marked as within it. On 16 measured thresholds of dissociative ionisation (of halomethanes, three hydrides and three carbonyls), ωB97M-V is off by a mean of 0.25 eV (2.1%), which passes the limit of 3% that was set beforehand, as do its trends."], "members": [{"member": "e⁻ + Fe(NO) → Fe⁺ + NO + 2 e⁻", "note": "The methods disagree on the spin of Fe(NO): the doublet is lower in ωB97M-V, by up to 0.10 eV. The relaxed Fe(NO) is taken as the quartet in every method. The methods disagree on the spin of Fe⁺: the quartet is lower in ωB97M-V, by up to 0.13 eV. The relaxed Fe⁺ is taken as the sextet in every method. Its own record has more doubts.", "ωB97M-V": 8.86, "PBE0-D3(BJ)": 9.02, "r²SCAN-D4": 9.67, "B2GP-PLYP-D3(BJ)": 8.43, "CCSD(T)": 8.72}, {"member": "e⁻ + Fe(CO)(NO) → Fe(CO)⁺ + NO + 2 e⁻", "note": "ωB97M-V is 0.42 eV from CCSD(T) for this value, so the main value is unsure. CCSD(T) is unsure, since its triples move it by 0.66 eV for this value. Its own record has more doubts.", "ωB97M-V": 8.59, "PBE0-D3(BJ)": 9.02, "r²SCAN-D4": 9.85, "B2GP-PLYP-D3(BJ)": 8.12, "CCSD(T)": 9.01}, {"member": "e⁻ + Fe(CO)2(NO) → Fe(CO)2⁺ + NO + 2 e⁻", "note": "ωB97M-V is 0.47 eV from CCSD(T) for this value, so the main value is unsure. CCSD(T) is unsure, since its triples move it by 0.78 eV for this value. Its own record has more doubts.", "ωB97M-V": 8.21, "PBE0-D3(BJ)": 8.63, "r²SCAN-D4": 9.64, "B2GP-PLYP-D3(BJ)": 7.85, "CCSD(T)": 8.68}], "agreement": {"margin": 0.05, "all methods": {"on_each_member's_sign": {"agree": 3, "disagree": 0}, "on_each_pair's_order": {"agree": 1, "disagree": 1, "too_close_to_tell": 1}}, "PBE0-D3(BJ) against ωB97M-V": {"on_each_member's_sign": {"agree": 3, "disagree": 0}, "on_each_pair's_order": {"agree": 2, "disagree": 0, "too_close_to_tell": 1}, "mean_difference": 0.337, "mean_absolute_difference_as_percent_of_the_mean_size": 3.9, "mean_absolute_difference_in_changes_between_members_as_percent_of_their_mean_size": 41.5}, "r²SCAN-D4 against ωB97M-V": {"on_each_member's_sign": {"agree": 3, "disagree": 0}, "on_each_pair's_order": {"agree": 1, "disagree": 1, "too_close_to_tell": 1}, "mean_difference": 1.17, "mean_absolute_difference_as_percent_of_the_mean_size": 13.6, "mean_absolute_difference_in_changes_between_members_as_percent_of_their_mean_size": 95.4}, "B2GP-PLYP-D3(BJ) against ωB97M-V": {"on_each_member's_sign": {"agree": 3, "disagree": 0}, "on_each_pair's_order": {"agree": 3, "disagree": 0}, "mean_difference": -0.42, "mean_absolute_difference_as_percent_of_the_mean_size": 4.9, "mean_absolute_difference_in_changes_between_members_as_percent_of_their_mean_size": 16.9}, "CCSD(T) against ωB97M-V": {"on_each_member's_sign": {"agree": 3, "disagree": 0}, "on_each_pair's_order": {"agree": 1, "disagree": 1, "too_close_to_tell": 1}, "mean_difference": 0.25, "mean_absolute_difference_as_percent_of_the_mean_size": 4.0, "mean_absolute_difference_in_changes_between_members_as_percent_of_their_mean_size": 93.8}}}, {"quantity": "the threshold at 0 K of dissociative attachment, with the electron on what remains, in eV", "methods_and_checks": ["A threshold is the least energy that an electron has to bring for the parts at rest, with no barrier or resonance calculated, and a negative one means that the step gives out energy. Single points in PySCF, in a triple-zeta basis with diffuse functions (quadruple zeta for CCSD(T)), on ωB97X-D3(BJ) structures, with a shared spin–orbit shift and, unless the value is vertical, zero-point energy. A member may never have been made. Each ion has the lowest form that any start reached. Other isomers weren't searched for, and may lie lower. Thresholds of attachment aren't checked against measurements."], "members": [{"member": "e⁻ + Fe(NO) → Fe⁻ + NO", "note": "The methods disagree on the spin of Fe(NO): the doublet is lower in ωB97M-V, by up to 0.10 eV. The relaxed Fe(NO) is taken as the quartet in every method. In ωB97M-V, Fe(NO) is a mixture of spins (⟨S²⟩ is 5.19, against 3.75 for a pure quartet), and no energy is corrected for that.", "ωB97M-V": 0.68, "PBE0-D3(BJ)": 1.12, "r²SCAN-D4": 1.46, "B2GP-PLYP-D3(BJ)": 0.56, "CCSD(T)": 0.91}, {"member": "e⁻ + Fe(CO)(NO) → Fe(CO)⁻ + NO", "note": "In ωB97M-V, Fe(CO)(NO) is a mixture of spins (⟨S²⟩ is 2.26, against 0.75 for a pure doublet), and no energy is corrected for that. In ωB97M-V, Fe(CO)⁻ is a mixture of spins (⟨S²⟩ is 4.17, against 3.75 for a pure quartet), and no energy is corrected for that.", "ωB97M-V": 1.32, "PBE0-D3(BJ)": 1.48, "r²SCAN-D4": 1.9, "B2GP-PLYP-D3(BJ)": 0.79, "CCSD(T)": 1.11}, {"member": "e⁻ + Fe(CO)2(NO) → Fe(CO)2⁻ + NO", "note": "The methods disagree on the spin of Fe(CO)2⁻: the quartet is lower in r²SCAN-D4, by up to 0.31 eV. The relaxed Fe(CO)2⁻ is taken as the doublet in every method. In ωB97M-V, Fe(CO)2(NO) is a mixture of spins (⟨S²⟩ is 1.94, against 0.75 for a pure doublet), and no energy is corrected for that. Its own record has more doubts.", "ωB97M-V": 1.06, "PBE0-D3(BJ)": 1.2, "r²SCAN-D4": 1.77, "B2GP-PLYP-D3(BJ)": 0.87, "CCSD(T)": 1.19}], "agreement": {"margin": 0.05, "all methods": {"on_each_member's_sign": {"agree": 3, "disagree": 0}, "on_each_pair's_order": {"agree": 2, "disagree": 1}}, "PBE0-D3(BJ) against ωB97M-V": {"on_each_member's_sign": {"agree": 3, "disagree": 0}, "on_each_pair's_order": {"agree": 3, "disagree": 0}, "mean_difference": 0.247, "mean_absolute_difference_as_percent_of_the_mean_size": 24.2, "mean_absolute_difference_in_changes_between_members_as_percent_of_their_mean_size": 46.9}, "r²SCAN-D4 against ωB97M-V": {"on_each_member's_sign": {"agree": 3, "disagree": 0}, "on_each_pair's_order": {"agree": 3, "disagree": 0}, "mean_difference": 0.69, "mean_absolute_difference_as_percent_of_the_mean_size": 67.6, "mean_absolute_difference_in_changes_between_members_as_percent_of_their_mean_size": 31.3}, "B2GP-PLYP-D3(BJ) against ωB97M-V": {"on_each_member's_sign": {"agree": 3, "disagree": 0}, "on_each_pair's_order": {"agree": 2, "disagree": 1}, "mean_difference": -0.28, "mean_absolute_difference_as_percent_of_the_mean_size": 27.5, "mean_absolute_difference_in_changes_between_members_as_percent_of_their_mean_size": 64.1}, "CCSD(T) against ωB97M-V": {"on_each_member's_sign": {"agree": 3, "disagree": 0}, "on_each_pair's_order": {"agree": 2, "disagree": 1}, "mean_difference": 0.05, "mean_absolute_difference_as_percent_of_the_mean_size": 18.6, "mean_absolute_difference_in_changes_between_members_as_percent_of_their_mean_size": 68.7}}}]}